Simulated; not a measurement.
{"series": "Permittivity and gap: rutile TiO₂ with 1 Y for Ti in 8 formula units, made neutral, in the lowest arrangement found, stress-free", "what_changes": "what makes it neutral", "about": "These values are gathered from the members' own records, and the series may have further members that aren't given here. A pair of members is compared in the methods that have both. The methods disagree on it if two put it in opposite orders, each by more than any stated margin, and it's otherwise too close to tell if one is within that margin. Signs are counted likewise. A percentage is null where the mean size is within the margin. Agreement between methods doesn't show that they're right.", "quantities": [{"quantity": "1000 over the mean static permittivity", "methods_and_checks": ["DFT in VASP at 0 K, in small ordered cells, from structures that the learned potential PET-MAD proposed. Each functional has its own relaxations. A ferroelectric cell's permittivity is that of one frozen domain. So a dopant or strain that makes it more polar can lower it here, and yet raise it at room temperature, by bringing the Curie point nearer. No such permittivity has a check against measurements. Of the checks against measurements that bear on such cells, r²SCAN+rVV10 passed 1 and missed 3, as the members' records say. It missed the check of changes with doping and alloying. A doped cell is one arrangement in one shape of cell, either of which can decide the sign of a change. Undoped rutile TiO₂ is much too soft here. Its permittivity in r²SCAN+rVV10 is about 270 along a and 440 along c, against a measured 90 and 167 at room temperature, and 115 and 251 at 4 K (Samara and Peercy). So it probably turns polar too readily with strain or dopants. In PBEsol even the stress-free crystal distorts, by its vibration at (½, ½, ¼), which the real one doesn't."], "members": [{"member": "1 Cl for O", "note": "By formal charges, its ions' shifts give a polarisation in µC/cm² of 18.4 in r²SCAN+rVV10, 18.8 in PBEsol and 18.2 in the LDA. Its own record lists a doubt.", "r²SCAN+rVV10": 13.0, "PBEsol": 13.1, "LDA": 17.1}, {"member": "1 F for O", "note": "By formal charges, its ions' shifts give a polarisation in µC/cm² of 12.7 in r²SCAN+rVV10, 14.6 in PBEsol and 10.7 in the LDA.", "r²SCAN+rVV10": 15.4, "PBEsol": 16.4, "LDA": 15.3}, {"member": "1 P for Ti", "note": "As the cell repeats, its added Y and P atoms form endless rows of sites under 4.7 Å apart. By formal charges, its ions' shifts give a polarisation in µC/cm² of 32.8 in r²SCAN+rVV10, 33.1 in PBEsol and 33.2 in the LDA. Its own record lists a doubt.", "r²SCAN+rVV10": 22.3, "PBEsol": 21.3, "LDA": 22.9}, {"member": "1 Sb for Ti", "note": "As the cell repeats, its added Sb and Y atoms form endless sheets of sites under 4.7 Å apart. By formal charges, its ions' shifts give a polarisation in µC/cm² of 0 in r²SCAN+rVV10, 0 in PBEsol and 4.7 in the LDA. Its own record lists a doubt.", "r²SCAN+rVV10": 9.6, "PBEsol": 9.7, "LDA": 13.3}, {"member": "1 Ta for Ti", "note": "As the cell repeats, its added Y and Ta atoms form endless rows of sites under 4.7 Å apart. By formal charges, its ions' shifts give a polarisation in µC/cm² of 4.2 in r²SCAN+rVV10, 5.6 in PBEsol and 3.2 in the LDA. Its own record lists a doubt.", "r²SCAN+rVV10": 6.1, "PBEsol": 5.2, "LDA": 8.9}, {"member": "1 V for Ti", "note": "As the cell repeats, its added Y and V atoms form endless rows of sites under 4.7 Å apart. By formal charges, its ions' shifts give a polarisation in µC/cm² of 9.9 in r²SCAN+rVV10, 10.9 in PBEsol and 10.6 in the LDA. Its own record lists a doubt.", "r²SCAN+rVV10": 16.0, "PBEsol": 15.6, "LDA": 14.0}, {"member": "1 interstitial H", "note": "By formal charges, its ions' shifts give a polarisation in µC/cm² of 16.5 in r²SCAN+rVV10, 17.4 in PBEsol and 14.3 in the LDA. Its own record lists a doubt.", "r²SCAN+rVV10": 15.1, "PBEsol": 14.6, "LDA": 14.9}, {"member": "1 interstitial Li", "note": "As the cell repeats, its added Y and Li atoms form endless rows of sites under 4.7 Å apart. By formal charges, its ions' shifts give a polarisation in µC/cm² of 12.6 in r²SCAN+rVV10, 14.4 in PBEsol and 10.6 in the LDA. Its own record lists a doubt.", "r²SCAN+rVV10": 18.1, "PBEsol": 18.8, "LDA": 17.4}], "agreement": {"margin": 0.4, "all methods": {"on_each_member's_sign": {"agree": 8, "disagree": 0}, "on_each_pair's_order": {"agree": 21, "disagree": 5, "too_close_to_tell": 2}}, "PBEsol against r²SCAN+rVV10": {"on_each_member's_sign": {"agree": 8, "disagree": 0}, "on_each_pair's_order": {"agree": 26, "disagree": 1, "too_close_to_tell": 1}, "mean_difference": -0.113, "mean_absolute_difference_as_percent_of_the_mean_size": 4.1, "mean_absolute_difference_in_changes_between_members_as_percent_of_their_mean_size": 14.7}, "LDA against r²SCAN+rVV10": {"on_each_member's_sign": {"agree": 8, "disagree": 0}, "on_each_pair's_order": {"agree": 21, "disagree": 5, "too_close_to_tell": 2}, "mean_difference": 1.02, "mean_absolute_difference_as_percent_of_the_mean_size": 12.3, "mean_absolute_difference_in_changes_between_members_as_percent_of_their_mean_size": 45.0}}}, {"quantity": "the permittivity between fields of ±1 MV/cm along the most polarisable axis", "methods_and_checks": ["DFT in VASP at 0 K, in small ordered cells, from structures that the learned potential PET-MAD proposed. Each functional has its own relaxations. Of the checks against measurements that bear on such cells, r²SCAN+rVV10 passed none and missed 1, as the members' records say. A doped cell is one arrangement in one shape of cell, either of which can decide the sign of a change."], "members": [{"member": "1 Cl for O", "note": "Its own record lists a doubt.", "r²SCAN+rVV10": 80.5, "PBEsol": 98.3, "LDA": 66.5}, {"member": "1 F for O", "r²SCAN+rVV10": 62.2, "PBEsol": 60.9, "LDA": 63.2}, {"member": "1 P for Ti", "note": "As the cell repeats, its added Y and P atoms form endless rows of sites under 4.7 Å apart. Its own record lists a doubt.", "r²SCAN+rVV10": 50.2, "PBEsol": 52.2, "LDA": 49.3}, {"member": "1 Sb for Ti", "note": "As the cell repeats, its added Sb and Y atoms form endless sheets of sites under 4.7 Å apart. Its own record lists a doubt.", "r²SCAN+rVV10": 131.0, "PBEsol": 151.0, "LDA": 126.0}, {"member": "1 Ta for Ti", "note": "As the cell repeats, its added Y and Ta atoms form endless rows of sites under 4.7 Å apart. Its own record lists a doubt.", "r²SCAN+rVV10": 127.0, "PBEsol": 129.0, "LDA": 109.0}, {"member": "1 V for Ti", "note": "As the cell repeats, its added Y and V atoms form endless rows of sites under 4.7 Å apart. Its own record lists a doubt.", "r²SCAN+rVV10": 75.5, "PBEsol": 80.7, "LDA": 89.4}, {"member": "1 interstitial H", "note": "Its own record lists a doubt.", "r²SCAN+rVV10": 71.6, "PBEsol": 76.7, "LDA": 75.5}, {"member": "1 interstitial Li", "note": "As the cell repeats, its added Y and Li atoms form endless rows of sites under 4.7 Å apart. Its own record lists a doubt.", "r²SCAN+rVV10": 77.9, "PBEsol": 73.6, "LDA": 77.6}], "agreement": {"margin": 3.8, "all methods": {"on_each_member's_sign": {"agree": 8, "disagree": 0}, "on_each_pair's_order": {"agree": 22, "disagree": 3, "too_close_to_tell": 3}}, "PBEsol against r²SCAN+rVV10": {"on_each_member's_sign": {"agree": 8, "disagree": 0}, "on_each_pair's_order": {"agree": 25, "disagree": 0, "too_close_to_tell": 3}, "mean_difference": 5.81, "mean_absolute_difference_as_percent_of_the_mean_size": 8.5, "mean_absolute_difference_in_changes_between_members_as_percent_of_their_mean_size": 30.3}, "LDA against r²SCAN+rVV10": {"on_each_member's_sign": {"agree": 8, "disagree": 0}, "on_each_pair's_order": {"agree": 22, "disagree": 2, "too_close_to_tell": 4}, "mean_difference": -2.43, "mean_absolute_difference_as_percent_of_the_mean_size": 8.4, "mean_absolute_difference_in_changes_between_members_as_percent_of_their_mean_size": 36.1}}}, {"quantity": "the gap, in eV", "methods_and_checks": ["DFT in VASP at 0 K, in small ordered cells, from structures that the learned potential PET-MAD proposed. Each functional has its own relaxations, but for the hybrids and any G₀W₀, which are on the r²SCAN+rVV10 structures. Of the checks against measurements that bear on such cells, HSE06 passed 1 and missed none, as the members' records say. A doped cell is one arrangement in one shape of cell, either of which can decide the sign of a change."], "members": [{"member": "1 Cl for O", "note": "Its own record lists a doubt.", "r²SCAN+rVV10": 2.58, "PBEsol": 2.24, "LDA": 2.14, "HSE06": 3.76, "dielectric-dependent hybrid": 3.66}, {"member": "1 F for O", "r²SCAN+rVV10": 2.54, "PBEsol": 2.24, "LDA": 2.12, "HSE06": 3.73, "dielectric-dependent hybrid": 3.59}, {"member": "1 P for Ti", "note": "As the cell repeats, its added Y and P atoms form endless rows of sites under 4.7 Å apart. Its own record lists a doubt.", "r²SCAN+rVV10": 2.71, "PBEsol": 2.35, "LDA": 2.29, "HSE06": 3.92, "dielectric-dependent hybrid": 3.91}, {"member": "1 Sb for Ti", "note": "As the cell repeats, its added Sb and Y atoms form endless sheets of sites under 4.7 Å apart. Its own record lists a doubt.", "r²SCAN+rVV10": 2.56, "PBEsol": 2.13, "LDA": 2.08, "HSE06": 3.76, "dielectric-dependent hybrid": 3.65}, {"member": "1 Ta for Ti", "note": "As the cell repeats, its added Y and Ta atoms form endless rows of sites under 4.7 Å apart. Its own record lists a doubt.", "r²SCAN+rVV10": 2.42, "PBEsol": 2.09, "LDA": 2.02, "HSE06": 3.61, "dielectric-dependent hybrid": 3.43}, {"member": "1 V for Ti", "note": "As the cell repeats, its added Y and V atoms form endless rows of sites under 4.7 Å apart. Its own record lists a doubt.", "r²SCAN+rVV10": 2.25, "PBEsol": 1.94, "LDA": 1.83, "HSE06": 3.4, "dielectric-dependent hybrid": 3.28}, {"member": "1 interstitial H", "note": "Its own record lists a doubt.", "r²SCAN+rVV10": 2.6, "PBEsol": 2.26, "LDA": 2.2, "HSE06": 3.79, "dielectric-dependent hybrid": 3.63}, {"member": "1 interstitial Li", "note": "As the cell repeats, its added Y and Li atoms form endless rows of sites under 4.7 Å apart. Its own record lists a doubt.", "r²SCAN+rVV10": 2.78, "PBEsol": 2.48, "LDA": 2.31, "HSE06": 3.99, "dielectric-dependent hybrid": 3.9}], "agreement": {"margin": 0.02, "all methods": {"on_each_member's_sign": {"agree": 8, "disagree": 0}, "on_each_pair's_order": {"agree": 21, "disagree": 2, "too_close_to_tell": 5}}, "PBEsol against r²SCAN+rVV10": {"on_each_member's_sign": {"agree": 8, "disagree": 0}, "on_each_pair's_order": {"agree": 23, "disagree": 0, "too_close_to_tell": 5}, "mean_difference": -0.339, "mean_absolute_difference_as_percent_of_the_mean_size": 13.3, "mean_absolute_difference_in_changes_between_members_as_percent_of_their_mean_size": 24.4}, "LDA against r²SCAN+rVV10": {"on_each_member's_sign": {"agree": 8, "disagree": 0}, "on_each_pair's_order": {"agree": 23, "disagree": 0, "too_close_to_tell": 5}, "mean_difference": -0.431, "mean_absolute_difference_as_percent_of_the_mean_size": 16.9, "mean_absolute_difference_in_changes_between_members_as_percent_of_their_mean_size": 18.1}, "HSE06 against r²SCAN+rVV10": {"on_each_member's_sign": {"agree": 8, "disagree": 0}, "on_each_pair's_order": {"agree": 25, "disagree": 0, "too_close_to_tell": 3}, "mean_difference": 1.19, "mean_absolute_difference_as_percent_of_the_mean_size": 46.6, "mean_absolute_difference_in_changes_between_members_as_percent_of_their_mean_size": 11.2}, "dielectric-dependent hybrid against r²SCAN+rVV10": {"on_each_member's_sign": {"agree": 8, "disagree": 0}, "on_each_pair's_order": {"agree": 23, "disagree": 0, "too_close_to_tell": 5}, "mean_difference": 1.08, "mean_absolute_difference_as_percent_of_the_mean_size": 42.1, "mean_absolute_difference_in_changes_between_members_as_percent_of_their_mean_size": 37.1}}}]}